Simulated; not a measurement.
{"formula": "ZrNi15Ge4", "space_group": "P4/mmm", "property": "relaxed structure and formation energy", "method": {"name": "r²SCAN", "program": "dft", "known_error": "On alloys and other crystals with few anions or none in our tests, it missed measured formation enthalpies by 0.05 eV per atom and volumes by 1.5% on average. Its competing phases and elements may have used any of our builds. Put on one zero, their energies agreed within 0.13 meV per atom in nine of ten, but about one magnetic run in fifty ended in another state."}, "notes": ["A learned potential took the relaxation's first steps, and DFT finished it. No distortion of lower symmetry was looked for, except any that an order of spins or orbitals brings, so the crystal may be unstable against one.", "The hull is built from a list of measured and predicted phases of these elements, in the same method. Most of those were relaxed by a learned potential and then loosely by DFT, which in a few left the potential's cell as it was.", "In our tests the cohesive energies of 22 transition metals missed by 0.4 eV per atom on average, and a compound carries its elements' errors in proportion.", "The states at the Fermi level are averaged over about 0.1 eV.", "A label such as Ni1 counts that element's sites, in the structure's order.", "The formation energy is relative to ω-Zr (lower in r²SCAN than its usual form), ferromagnetic fcc Ni and diamond Ge.", "Our list of phases has no other structure of this formula, so none was compared."], "structure": {"cell": {"a": 3.584, "c": 17.724}, "sites": [["Zr", "1a", 0, 0, 0], ["Ni", "1c", 0.5, 0.5, 0], ["Ni", "2e", 0, 0.5, 0.5], ["Ni", "2h", 0.5, 0.5, 0.2064], ["Ni", "2h", 0.5, 0.5, 0.4018], ["Ni", "4i", 0, 0.5, 0.1085], ["Ni", "4i", 0, 0.5, 0.3037], ["Ge", "2g", 0, 0, 0.2059], ["Ge", "2g", 0, 0, 0.4021]], "relaxed_in": "r²SCAN", "before_relaxation": {"source": "a calculated one from the Alexandria database", "space_group": "P4/mmm", "cell": {"a": 3.627, "c": 17.931}, "sites": [["Zr", "1a", 0, 0, 0], ["Ni", "1c", 0.5, 0.5, 0], ["Ni", "2e", 0, 0.5, 0.5], ["Ni", "2h", 0.5, 0.5, 0.2063], ["Ni", "2h", 0.5, 0.5, 0.4017], ["Ni", "4i", 0, 0.5, 0.1084], ["Ni", "4i", 0, 0.5, 0.3037], ["Ge", "2g", 0, 0, 0.206], ["Ge", "2g", 0, 0, 0.4022]]}}, "values": {"formation_energy_eV_per_atom": -0.268, "energy_above_hull_meV_per_atom": 18, "cohesive_energy_eV_per_atom": 4.82, "band_gap_eV": 0.0, "states_at_fermi_level_per_eV_per_atom": 0.49, "unenhanced_sommerfeld_coefficient_mJ_per_K2_per_mol_of_atoms": 1.15, "density_g_per_cm3": 9.21, "volume_Å3_per_atom": 11.38, "magnetic_order": "none", "dimensions_of_bonding": 3, "is_polar": false, "nearest_neighbours_Å": {"Ni–Ge": 2.49, "Ni–Ni": 2.49, "Zr–Ni": 2.53}, "neighbours": {"Zr": "12 Ni (4 at 2.53 and 8 at 2.63 Å) [cuboctahedron]", "Ni1": "4 Zr at 2.53 Å and 8 Ni at 2.63 Å [cuboctahedron]", "Ni2 and Ni6": "4 Ge at 2.49 to 2.50 Å and 8 Ni at 2.49 to 2.53 Å [cuboctahedron]", "Ni3 and Ni4": "8 Ni at 2.49 to 2.50 Å and 4 Ge at 2.53 Å [cuboctahedron]", "Ni5": "2 Ge at 2.49 Å, 8 Ni (2 at 2.49, 4 at 2.53 and 2 at 2.63 Å) and 2 Zr at 2.63 Å [cuboctahedron]", "Ge1 and Ge2": "12 Ni at 2.49 to 2.53 Å [cuboctahedron]"}, "shortest_distances_of_other_pairs_Å": {"Ge–Ge": 3.47, "Zr–Zr": 3.58, "Zr–Ge": 3.65}, "lowest_mixture_of_other_formulas": [{"formula": "Ni3Ge", "space_group": "Pm-3m", "share_of_atoms": 0.773, "formation_energy_eV_per_atom": -0.244, "structure_is_from": "the Materials Project"}, {"formula": "Zr2Ni7", "space_group": "C2/m", "share_of_atoms": 0.199, "formation_energy_eV_per_atom": -0.402, "structure_is_from": "the Materials Project"}, {"formula": "Zr6Ni16Ge7", "space_group": "Fm-3m", "share_of_atoms": 0.028, "formation_energy_eV_per_atom": -0.603, "structure_is_from": "the Materials Project"}], "energy_above_that_mixture_meV_per_atom": 18}, "notes_on_the_results": {"notes": ["The relaxed crystal is itself among the listed phases, one from Alexandria.", "Weak moments appear on a coarse mesh of k-points, but the finest leaves only a net 0.22 μB in its cell of 20 atoms, which counts as a trace."]}, "run_times": {"relaxation_and_ground_state": ["The learned potential PET-OMat, first guess at the structure, which DFT may not use (20 atoms): 7 s on 4 vCPUs (AMD EPYC).", "r²SCAN single point, 7 runs (20 atoms): from 20 s (144 k-points, light settings) to 83 s (144 k-points, spin-polarised, light settings) on 4 vCPUs (Intel Xeon), summing to 6.4 min.", "r²SCAN single point, 4 runs (20 atoms): from 28 s (144 k-points, spin-polarised, light settings) to 2.1 min (1,014 k-points, spin-polarised) on 16 vCPUs (Intel Xeon), summing to 4.2 min.", "r²SCAN relaxation (20 atoms, 256 k-points, spin-polarised, 5 steps): 35 s on 16 vCPUs (Intel Xeon).", "r²SCAN single point with band energies (20 atoms, 256 k-points, bands at 124 k-points): 35 s on 16 vCPUs (Intel Xeon).", "Together these used 1.9 vCPU-hours."]}}